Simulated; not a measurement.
{"formula": "Sr6Sn2NS", "space_group": "Fm-3m", "property": "relaxed structure and formation energy", "method": {"name": "r²SCAN+rVV10", "program": "dft", "known_error": "On compounds with a large volume per atom in our tests, it missed measured formation enthalpies by 0.06 eV per atom and volumes by 1.7% on average. Its competing phases and elements may have used any of our builds. Put on one zero, their energies agreed within 0.13 meV per atom in nine of ten, but about one magnetic run in fifty ended in another state."}, "notes": ["A learned potential took the relaxation's first steps, and DFT finished it. No distortion of lower symmetry was looked for, except any that an order of spins or orbitals brings, so the crystal may be unstable against one.", "The values with spin–orbit coupling rest on a further run, with no atom moved. All the others leave it out.", "The hull is built from a list of measured and predicted phases of these elements, in the same method. Most of those were relaxed by a learned potential and then loosely by DFT, which in a few left the potential's cell as it was.", "The states at the Fermi level are averaged over about 0.1 eV.", "Our list of phases has no other structure of this formula, so none was compared."], "values": {"formation_energy_eV_per_atom": -1.115, "energy_above_hull_meV_per_atom": 45, "cohesive_energy_eV_per_atom": 3.76, "band_gap_eV": 0.0, "states_at_fermi_level_per_eV_per_atom": 0.6, "unenhanced_sommerfeld_coefficient_mJ_per_K2_per_mol_of_atoms": 1.41, "density_g_per_cm3": 4.26, "volume_Å3_per_atom": 31.53, "magnetic_order": "none", "formation_energy_with_spin_orbit_eV_per_atom": -1.117, "band_gap_with_spin_orbit_eV": 0.0, "dimensions_of_bonding": 3, "is_polar": false, "nearest_neighbours_Å": {"Sr–N": 2.55, "Sr–S": 2.85, "Sr–Sn": 3.82}, "neighbours": {"Sr": "1 N at 2.55 Å, 1 S at 2.85 Å (N–Sr–S 180°), 4 Sr at 3.60 Å and 4 Sn at 3.82 Å", "Sn": "12 Sr at 3.82 Å [cuboctahedron]", "N": "6 Sr at 2.55 Å [NSr₆ octahedron]", "S": "6 Sr at 2.85 Å [SSr₆ octahedron]"}, "lowest_mixture_of_other_formulas": [{"formula": "Sr9Sn3N2", "space_group": "P-3m1", "share_of_atoms": 0.7, "formation_energy_eV_per_atom": -0.829, "structure_is_from": "Alexandria"}, {"formula": "SrS", "space_group": "Fm-3m", "share_of_atoms": 0.2, "formation_energy_eV_per_atom": -2.489, "structure_is_from": "the Materials Project"}, {"formula": "SrSn", "space_group": "Cmcm", "share_of_atoms": 0.1, "formation_energy_eV_per_atom": -0.819, "structure_is_from": "the Materials Project"}], "energy_above_that_mixture_meV_per_atom": 45}, "structure": {"cell": {"a": 10.804}, "sites": [["Sr", "24e", 0.2359, 0, 0], ["Sn", "8c", 0.25, 0.25, 0.25], ["N", "4a", 0, 0, 0], ["S", "4b", 0.5, 0.5, 0.5]], "relaxed_in": "r²SCAN+rVV10", "before_relaxation": {"source": "a calculated one from the Alexandria database", "space_group": "Fm-3m", "cell": {"a": 10.91}, "sites": [["Sr", "24e", 0.236, 0, 0], ["Sn", "8c", 0.25, 0.25, 0.25], ["N", "4a", 0, 0, 0], ["S", "4b", 0.5, 0.5, 0.5]]}}, "notes_on_the_results": {"notes": ["The formation energy is relative to fcc Sr (ferromagnetic in r²SCAN+rVV10, unlike the real metal; the moments lower that metal by about 8 meV per Sr atom), grey Sn, N₂ molecules and orthorhombic S₈.", "No lower state came from starting with parallel or opposed spins."]}, "run_times": {"relaxation_and_ground_state": ["The learned potential PET-MAD, first guess at the structure, which DFT may not use (10 atoms): 10 s on 4 vCPUs (AMD EPYC).", "r²SCAN+rVV10 single point, 6 runs (10 atoms): from 7 s (6×6×6 k-mesh, light settings) to 22 s (5×5×5 k-mesh, spin-polarised, light settings) on 4 vCPUs (AMD EPYC), summing to 79 s.", "r²SCAN+rVV10 single point (20 atoms, 108 k-points, spin-polarised, light settings): 17 s on 16 vCPUs (AMD EPYC).", "r²SCAN+rVV10 relaxation, 2 runs (10 atoms): 7 s (5×5×5 k-mesh, 5 steps) and 10 s (7×7×7 k-mesh, 2 steps) on 16 vCPUs.", "r²SCAN+rVV10 single point with band energies (10 atoms, 5×5×5 k-mesh, bands at 47 k-points): 8 s on 16 vCPUs (AMD EPYC).", "r²SCAN+rVV10 single point with density of states (10 atoms, 4×4×4 k-mesh, 8×8×8 k-mesh for the density of states): 21 s on 4 vCPUs (AMD EPYC).", "r²SCAN+rVV10+SOC single point with density of states (10 atoms, 4×4×4 k-mesh, 8×8×8 k-mesh for the density of states): 16 s on 16 vCPUs (AMD EPYC).", "Together these used 23 vCPU-minutes."]}}